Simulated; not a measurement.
{"formula": "ZrTi2Sb3", "space_group": "Pmc2_1", "property": "magnetic moments under pressure", "method": {"name": "r²SCAN, from cells of slightly less and more volume with the shape and atoms relaxed, at 0 K", "program": "dft", "known_error": "In our tests of r²SCAN on three strongly magnetic metals, the net moment's fall with pressure was within 12% of the measured one in two of them, but three times too small in YFe₂, and in 29 crystals whose d ln m/d ln V was 1 or more, another meta-GGA found no magnetic order in half, and typically differed by a factor of two in the rest."}, "notes": ["The values leave out spin–orbit coupling.", "The remaining notes are on the crystal's structure and ground state.", "r²SCAN can give a metal moments that are too large, or that the real one lacks, and can choose the wrong order."], "caution": "The crystal's structure or ground state is in some doubt; see the notes after the results.", "values": {"log_moment_slope_with_log_volume": 1.15, "hydrostatic_bulk_modulus_GPa": 87.1}, "structure": {"cell": {"a": 3.887, "b": 10.575, "c": 6.627}, "sites": [["Zr", "2a", 0, 0.1102, 0], ["Ti", "2a", 0, 0.2229, 0.4816], ["Ti", "2b", 0.5, 0.4635, 0.5004], ["Sb", "2a", 0, 0.3882, 0.7957], ["Sb", "2b", 0.5, 0.0733, 0.6679], ["Sb", "2b", 0.5, 0.2868, 0.1919]], "relaxed_in": "r²SCAN", "starting_structure": "a calculated one from the Alexandria database"}, "ground_state": {"method": "r²SCAN", "program": "dft", "energy_above_hull_meV_per_atom": 63, "magnetic_order": "ferromagnetic", "kind_of_order_is_decided_in_this_method": false}, "notes_on_the_results": {"notes": ["With 2% less and more volume (steps of 0.02 in ln V), and the shape and atoms relaxed, in the same magnetic order, the pressure changes by +1.82 and −1.66 GPa, which is a bulk modulus of 87.1 GPa. Each 1% of volume changes a by 0.27%, b by 0.38% and c by 0.34%.", "The integral of the spin density's size, which is 0.53 μB per atom, changes by −2.40% when squeezed and by +2.19% when stretched, so d ln m/d ln V is 1.15. The net moment changes by −0.046 and +0.039 μB per formula unit.", "The remaining notes are on the crystal's structure and ground state.", "The magnetic order is undecided, since the lowest states are too close to rank with confidence."]}, "run_times": {"this_property": ["r²SCAN relaxation in a fixed cell, 6 runs (12 atoms, 336 k-points, spin-polarised): from 48 s (3 steps) to 2.2 min (5 steps) on 16 vCPUs, summing to 9.8 min."]}}